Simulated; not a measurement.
{"formula": "CsBr", "space_group": "Pm-3m", "property": "the optical frequencies, with the atoms that move in each", "method": {"name": "lattice dynamics at Γ, starting from the crystal as relaxed in r²SCAN+D3", "program": "our DFT code", "run_in": "r²SCAN+D3", "as_run": ["Our DFT code calculated the vibrations at Γ by perturbation theory in r²SCAN+D3, for the relaxed crystal."], "in_general": "The harmonic frequencies at the zone centre of the primitive cell are calculated in the ground state's own method and magnetic order, for a metal or an insulator. They leave out the longitudinal shift, anharmonicity and the rest of the zone, so they can't show that a crystal is stable. Against 15 or more crystals' measurements, r²SCAN's and HSE06's highest frequency was typically 2 or 3% off, more if soft. Our DFT code gives the force constants, or VASP the forces on displaced atoms, from which our own scripts take them. The scripts impose the crystal's symmetry and the acoustic sum rule, and find the modes."}, "notes": ["Our DFT code calculated the vibrations at Γ by perturbation theory in r²SCAN+D3, for the relaxed crystal."], "structure": {"cell": {"a": 4.285}, "sites": [["Cs", "1a", 0, 0, 0], ["Br", "1b", 0.5, 0.5, 0.5]], "relaxed_in": "r²SCAN+D3", "starting_structure": "a measured one from the Crystallography Open Database"}, "values": {"lowest_optical_vibration_at_Γ_in_cm⁻¹": 74, "highest_vibration_at_Γ_without_the_longitudinal_shift_in_cm⁻¹": 74}, "notes_on_the_results": {"notes": ["Optical vibrations at Γ in cm⁻¹: 74 (×3). Its kinetic energy is 62% Br and 38% Cs. In a polar crystal these are the transverse frequencies.", "Each element's frequency in cm⁻¹, if one of its atoms moved in every primitive cell, all in step, with the other atoms held, as a root mean square over sites and directions: Cs 46 and Br 59. The root mean square of all the frequencies at Γ, with the three acoustic ones as zero, is 53 cm⁻¹."]}, "run_times": {"this_calculation": ["Our DFT code, r²SCAN+D3 DFPT Γ-point phonons with their ground state (2 atoms, 108 k-points): 4 s on 4 vCPUs (Intel Xeon)."]}}